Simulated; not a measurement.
{"formula": "CsK2Mn(PO4)2", "space_group": "C2/m", "property": "magnetic ordering temperature, exchange couplings and magnons", "method": {"name": "r²SCAN+U (U = 1.7 eV on Mn) fit to collinear orders' energies, with a classical Monte Carlo", "program": "The DFT code and UppASD 6.0.2", "known_error": "On oxides and fluorides with a U it was mostly too low, and came within a quarter of the measured ordering temperature for 7 of 9 in our first test but only 1 of 11 in a second, where it gave 0.1 to 2 times the measured one, and it was far too high for a ferromagnetic iodide."}, "notes": ["These values belong to the calculated collinear order, which may well not be the real one, and another order would have others.", "The couplings are from the energies of collinear orders, with the relaxed crystal held. 10 runs were made, in cells of up to 28 atoms. The k-meshes have 24 to 36 points.", "The model leaves out anisotropy, which can hold a collinear order against a small gain.", "The Curie–Weiss temperature is much rougher than an ordering temperature, and can have the wrong sign where couplings compete.", "A coupling's neighbours are the number of such pairs that an atom of its first site has, on average.", "With the same couplings, quantum spins S would have mean-field and Curie–Weiss temperatures (S + 1)/S times as large as these classical ones.", "With a U the couplings and magnons may still be too strong. Classical spins order too low, which can hide that in the temperature.", "The remaining notes are on the crystal's structure and ground state.", "In our tests on oxides, the gap in r²SCAN with a U missed measured ones by 0.5 eV on average, and was about as often too wide as too narrow.", "r²SCAN+U can choose the wrong magnetic order, or give one to a crystal that really has none."], "caution": "Some of these results are doubtful; see the notes after them.", "values": {"neel_temperature_K": null, "mean_field_temperature_K": null, "curie_weiss_temperature_K": -30, "model_keeps_the_order": false, "magnon_bandwidth_meV": null, "mean_spins_with_what_they_induce_μB": {"Mn": 4.0}, "chief_couplings": [{"pair": "Mn–Mn", "distance_Å": 5.26, "neighbours": 2, "spins": "opposed", "J_meV": -1.51}, {"pair": "Mn–Mn", "distance_Å": 5.47, "neighbours": 4, "spins": "half opposed", "J_meV": -1.16}, {"pair": "Mn–Mn", "distance_Å": 7.95, "neighbours": 2, "spins": "opposed", "J_meV": -0.01}]}, "structure": {"cell": {"a": 9.59, "b": 5.258, "c": 7.948, "beta": 91.5}, "sites": [["Cs", "2a", 0, 0, 0], ["K", "4i", 0.3124, 0, 0.752], ["Mn", "2c", 0, 0, 0.5], ["P", "4i", 0.3532, 0, 0.2995], ["O", "4i", 0.2212, 0, 0.4012], ["O", "4i", 0.3233, 0, 0.1106], ["O", "8j", 0.0552, 0.2589, 0.6617]], "relaxed_in": "r²SCAN+U (U = 1.7 eV on Mn)", "starting_structure": "a calculated one from the Open Quantum Materials Database"}, "ground_state": {"method": "r²SCAN+U", "program": "dft", "energy_above_hull_meV_per_atom": 0, "magnetic_order": "antiferromagnetic"}, "notes_on_the_results": {"notes": ["They are fitted to E = −Σ J e·e over pairs of unit vectors, so a positive J favours parallel spins. There are 3 couplings, out to 7.9 Å, which take in those of longer bonds. The fit misses the energies by 0.01 meV per spin, where those energies span 5.4 meV per spin.", "All of one atom's couplings add up to: Mn +3.04 meV. In such a sum each counts as positive where it favours this order. In the model, parallel spins lie 5.4 meV per spin above this order, with the structure held.", "Cooled in UppASD, the model ends in a spiral or canted state, 0.44 meV per spin below this order. That gain is 22.5% of the cooled state's energy. In that state the Mn–Mn pairs at 5.47 Å that are parallel in this order have a mean cosine of −0.38, and the Mn–Mn pairs at 5.47 Å that are opposed in this order have a mean cosine of −0.40.", "In a classical Monte Carlo (UppASD) the cooled state orders at 4.9 K, against 15 K in mean field. Since that state isn't the collinear order that was calculated, neither of its temperatures is given as a value. In one direction its order has next to no stiffness, since its layers or chains are hardly coupled or since couplings cancel, and a lone layer or chain of such spins never quite orders. So the Monte Carlo's figure is only an estimate: the temperature at which the order spreads across the finite sample that was simulated, or across one of its layers. Whether and where the real crystal orders would depend on its anisotropy and on quantum fluctuations, which are left out."]}, "run_times": {"this_property": ["r²SCAN+U single point, 10 runs (28 atoms, spin-polarised): from 5 s (24 k-points) to 33 s (36 k-points) on 16 vCPUs, summing to 2.7 min.", "UppASD, classical Heisenberg Monte Carlo temperature scan with the model's ground state (2 spins and 8 couplings per cell, supercells of some thousands of spins): 44 s on 16 vCPUs (AMD EPYC).", "Together these used 55 vCPU-minutes."]}}